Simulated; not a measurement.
{"formula": "CdGaSbO5", "space_group": "C2/c", "property": "refractive index and optical absorption", "method": {"name": "r²SCAN by independent particles, moved to HSE06's gap, without excitons, local fields, phonons or spin–orbit coupling", "program": "dft", "known_error": "In our tests on 54 crystals with direct gaps over 1.2 eV, it missed the refractive index measured below the gap by 3% on average, while Abbe numbers were about a quarter too high, and absorption near the edge was often only half the measured."}, "notes": ["If p, d or f levels of Sb form a band edge, spin–orbit coupling mixes them, which can brighten a weak or forbidden transition, though not one that parity forbids, and can shrink the spread between polarisations.", "The onsets share the error of HSE06's gap. In our tests on 31 oxides and halides of Zn, Cd, Ga, In, Ge, Sn or Sb, HSE06's gap was nearly always narrower than the measured one, by 0.55 eV on average.", "The remaining notes are on the crystal's structure and ground state.", "The gap of an oxide of Zn, Cd, In or tetravalent Sn in r²SCAN is often half the real one."], "values": {"refractive_index_at_long_wavelengths": 1.9, "electronic_permittivity": 3.6, "refractive_index_at_589_nm": 1.94, "refractive_index_at_589_nm_by_polarisation": {"at 10° from c": 1.91, "nearly perpendicular to the bc plane": 1.94, "along b": 1.95}, "birefringence_at_long_wavelengths": 0.043, "birefringence_at_589_nm": 0.042, "abbe_number": 32, "onset_of_direct_absorption_at_1_per_μm_eV": 3.8, "onset_above_band_gap_eV": 0.46, "onset_of_direct_absorption_at_10_per_μm_eV": 4.68, "direct_absorption_at_589_nm_per_μm": 0, "efficiency_of_an_ideal_solar_cell_0.5_μm_thick_by_direct_absorption_percent": 0.3}, "structure": {"cell": {"a": 6.619, "b": 9.046, "c": 7.338, "beta": 114.31}, "sites": [["Cd", "4e", 0, 0.3361, 0.25], ["Ga", "4e", 0, 0.6862, 0.25], ["Sb", "4a", 0, 0, 0], ["O", "4e", 0, 0.0839, 0.25], ["O", "8f", 0.1177, 0.1972, 0.6147], ["O", "8f", 0.1886, 0.446, 0.9275]], "relaxed_in": "r²SCAN", "starting_structure": "a calculated one from the Alexandria database"}, "ground_state": {"method": "r²SCAN", "program": "dft", "energy_above_hull_meV_per_atom": 21, "magnetic_order": "none"}, "notes_on_the_results": {"notes": ["Every transition is moved up by 1.08 eV, which makes the least direct gap 3.35 eV, as in HSE06. That is also its band gap.", "The transition across r²SCAN's least direct gap, at Γ, is forbidden or nearly so: its Kane energy 2|p|²/m is under 0.01 eV. The first transition at that point whose mean Kane energy is 1 eV or more lies 0.38 eV higher.", "Direct absorption that is under 1 per μm, but can still matter in a thick piece, begins at the least direct gap of 3.35 eV.", "Some polarisation reaches 1 per μm at 3.73 eV, and at 4.30 eV all of them do, a spread of 0.56 eV. The first polarisation lies nearly perpendicular to the ab plane and the last along b, 90° apart.", "Up to 10 eV, the mean ε₂, smoothed by 0.1 eV, has a peak of 3.3 at 8.7 eV."]}, "run_times": {"this_property": ["HSE06 single point with band energies (16 atoms, 48 k-points, bands at 3 k-points): 22 s on 16 vCPUs (Intel Xeon).", "r²SCAN single point with independent-particle optics (16 atoms, 100 k-points, 123 bands, k·p interpolation between the k-points): 73 s on 4 vCPUs (Intel Xeon).", "r²SCAN single point with independent-particle optics (16 atoms, 100 k-points, 1 k-point for the optics, 23 empty bands): 23 s on 4 vCPUs (Intel Xeon).", "Together these used 12 vCPU-minutes."]}}